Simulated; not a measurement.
{"formula": "BiTiRuO6", "space_group": "P312", "property": "magnetic ordering temperature, exchange couplings and magnons", "method": {"name": "r²SCAN linear response, with a classical Monte Carlo", "program": "The DFT code and UppASD 6.0.2", "known_error": "On insulators it came within a fifth of the measured ordering temperature for 10 of 16 in our first test, but within a quarter for only 3 of 11 in a second, where it gave 0.5 to 5 times the measured one."}, "notes": ["These values belong to the calculated collinear order, which may well not be the real one, and another order would have others.", "The spins are turned slightly, with all the electrons free to relax, and the energy is mapped on E = −Σ J e·e over pairs of unit vectors, so a positive J favours parallel spins.", "The response is on a k-mesh of 147 points, with 192 empty bands and a smearing of 0.05 eV.", "The model leaves out anisotropy, which can hold a collinear order against a small gain.", "The Curie–Weiss temperature is much rougher than an ordering temperature, and can have the wrong sign where couplings compete.", "A coupling's neighbours are the number of such pairs that an atom of its first site has, on average.", "With the same couplings, quantum spins S would have mean-field and Curie–Weiss temperatures (S + 1)/S times as large as these classical ones.", "The values leave out spin–orbit coupling.", "The remaining notes are on the crystal's structure and ground state.", "With spin–orbit coupling a gap in r²SCAN is usually too narrow, so it needn't be nearer the real one than the gap without.", "The magnetic orders were compared without spin–orbit coupling, which is strong on Ru, and can change which is lowest.", "r²SCAN can choose the wrong magnetic order, or give one to a crystal that really has none."], "caution": "Some of these results are doubtful; see the notes after them.", "structure": {"cell": {"a": 5.147, "c": 4.957}, "sites": [["Bi", "1a", 0, 0, 0], ["Ti", "1d", "1/3", "2/3", 0.5], ["Ru", "1f", "2/3", "1/3", 0.5], ["O", "6l", 0.3692, 0.0012, 0.2837]], "relaxed_in": "r²SCAN", "starting_structure": "a calculated one, made by putting other elements into a structure from the Materials Project or the Crystallography Open Database and relaxing it with the learned potential PET-OMat"}, "values": {"neel_temperature_K": null, "mean_field_temperature_K": null, "curie_weiss_temperature_K": -193, "model_keeps_the_order": false, "magnon_bandwidth_meV": null, "mean_spins_with_what_they_induce_μB": {"Ru": 2.89}, "chief_couplings": [{"pair": "Ru–Ru", "distance_Å": 4.96, "neighbours": 2, "spins": "opposed", "J_meV": -7.39}, {"pair": "Ru–Ru", "distance_Å": 5.15, "neighbours": 6, "spins": "67% opposed", "J_meV": -3.49}, {"pair": "Ru–Ru", "distance_Å": 7.15, "neighbours": 6, "spins": "33% opposed", "J_meV": -1.74}, {"pair": "Ru–Ru", "distance_Å": 7.15, "neighbours": 6, "spins": "33% opposed", "J_meV": -0.55}]}, "ground_state": {"method": "r²SCAN", "program": "dft", "energy_above_hull_meV_per_atom": 0, "magnetic_order": "antiferromagnetic"}, "notes_on_the_results": {"notes": ["In this calculation it is an insulator. The moment on O (0.12 μB) counts as induced, and not as a spin.", "All of one atom's couplings add up to: Ru +16.3 meV. In such a sum each counts as positive where it favours this order. The model fades them out between 7 and 14 Å, and each sum is of the faded ones, though the chief couplings are given whole. Pairs that the crystal's symmetry relates have different couplings in this order, which no Heisenberg model on a rigid lattice would give. The couplings are therefore averaged, and then add up to: Ru +17.1 meV. In the model, parallel spins lie 33 meV per spin above this order, with the structure held.", "Cooled in UppASD, the model ends in a spiral or canted state, 1.8 meV per spin below this order. That gain is 17.0% of the cooled state's energy. In that state the Ru–Ru pairs at 5.15 Å that are parallel in this order have a mean cosine of −0.50, and the Ru–Ru pairs at 5.15 Å that are opposed in this order have a mean cosine of −0.50. That is for the averaged couplings. With those that were calculated, a small turn lowers this order's energy markedly, so a canted state or another order may lie lower.", "In a classical Monte Carlo (UppASD) the cooled state orders at 40 K, against 79 K in mean field. Since that state isn't the collinear order that was calculated, neither of its temperatures is given as a value. Couplings from small turns may not hold so far from the calculated order, so they suggest only that turning some spins would lower it.", "In our tests this response put near neighbours' couplings up to about 4 meV too far in favour of the order that it started from. With couplings as weak as these, that can decide whether the order is stable, and raise its temperature and its magnons' energies and speeds.", "The remaining notes are on the crystal's structure and ground state.", "Without a U, the gap in r²SCAN of a compound with moments on an open d shell can be several times too narrow."]}, "run_times": {"this_property": ["r²SCAN single point (18 atoms, 75 k-points, spin-polarised, light settings): 9 s on 16 vCPUs (AMD EPYC).", "r²SCAN single point with exchange couplings (18 atoms, 147 k-points, spin-polarised): 6.3 min on 16 vCPUs (AMD EPYC).", "UppASD, classical Heisenberg Monte Carlo temperature scan with the model's ground state (2 spins and 94 couplings per cell, supercells of some thousands of spins): 42 s on 16 vCPUs (AMD EPYC).", "Together these used 1.9 vCPU-hours."]}}